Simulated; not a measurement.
{"formula": "Ag2Ti4O9", "space_group": "C2/m", "property": "point defect", "of": {"defect": "interstitial H"}, "method": {"name": "HSE06 supercell at one k-point, with the atoms held where r²SCAN left them after a search in PBEsol, and corrected for its size", "program": "VASP 6.6.1, with our DFT code for the band gap and the permittivities, and pydefect 0.10.1 for the correction", "known_error": "This sort of defect wasn't checked systematically, but donors' levels deeper than 0.1 eV were 0.3 eV from measured ones on average, and anion vacancies' 0.5 eV."}, "notes": ["Charges from +1 to −1 were calculated, in a supercell of 90 atoms whose images lie 10.4 Å apart. There, at one mean-value k-point, away from Γ, VASP relaxed 13 defect structures with PBEsol, and then, with r²SCAN, the best at each charge that the defect held. A relaxation stops, often at its first step in the second functional, once it is predicted to gain under 4 meV more in the first or 8 meV in the second, and that gain is counted. One that runs out of steps may have up to 50 meV left. The size correction (after Kumagai and Oba) uses a static permittivity of 14 to 24 by axis.", "Only its likeliest places were calculated, so a lower one may have been missed. Only the nearest neighbours are listed, so longer bonds may be left out.", "In such a compound of Ti, HSE06's gap may be too wide as well as too narrow, and the levels' depths err with it.", "The remaining notes are on the crystal's structure and ground state.", "r²SCAN puts Cu's and Ag's filled d levels too high, so such a compound's gap is typically 0.8 to 1.5 eV too narrow, and can close."], "caution": "Some of these results are doubtful; see the notes after them.", "values": {"host_band_gap_eV": 3.17, "stable_charges": [1, 0, -1], "transition_levels": [{"charges": "+1/0", "above_valence_band_eV": 2.42, "below_conduction_band_eV": 0.76}, {"charges": "0/-1", "above_valence_band_eV": 3.04, "below_conduction_band_eV": 0.13}]}, "structure": {"cell": {"a": 17.57, "b": 3.721, "c": 12.132, "beta": 110.14}, "sites": [["Ag", "4i", 0.0187, 0, 0.3801], ["Ag", "4i", 0.0597, 0, 0.1585], ["Ti", "4i", 0.2564, 0, 0.8363], ["Ti", "4i", 0.3017, 0, 0.6086], ["Ti", "4i", 0.3454, 0, 0.3821], ["Ti", "4i", 0.3853, 0, 0.1445], ["O", "4i", 0.1439, 0, 0.8436], ["O", "4i", 0.1873, 0, 0.6332], ["O", "4i", 0.229, 0, 0.4209], ["O", "4i", 0.2709, 0, 0.2057], ["O", "4i", 0.3188, 0, 0.9817], ["O", "4i", 0.3437, 0, 0.7665], ["O", "4i", 0.3881, 0, 0.5509], ["O", "4i", 0.4306, 0, 0.3354], ["O", "4i", 0.4813, 0, 0.1366]], "relaxed_in": "r²SCAN", "starting_structure": "a calculated one from the Materials Cloud three-dimensional crystals database, as copied in the data set Massive Atomic Diversity"}, "ground_state": {"method": "r²SCAN", "program": "our DFT code", "energy_above_hull_meV_per_atom": 20, "magnetic_order": "none"}, "notes_on_the_results": {"notes": ["VASP then ran HSE06 on four of the defect's structures and on the perfect cell, with the atoms held. Those are the states that were stable in r²SCAN or might become so, and the hybrid hasn't tested any other charge. The valence-band top is the perfect cell's highest level, moved by r²SCAN's step from its k-point to the true top, and the gap of 3.2 eV is HSE06's by our DFT code.", "As the Fermi level rises through the gap, the defect's charge goes from +1 to 0, then −1. (+1/0) lies 2.42 eV above the valence-band top and 0.76 eV below the conduction-band bottom. (0/−1) lies 3.04 eV above the valence-band top and 0.13 eV below the conduction-band bottom.", "Counting from the valence-band top, the study from r²SCAN's energies, in the same gap, has (+1/0) at 2.54 eV; (0/−1) unsettled at 2.65 eV. That study's energy at a charge of 0 isn't plain r²SCAN's, whose self-interaction tends to spread a carrier. The trapped electron's energy is taken from its orbital, as calculated in the same structure without that carrier.", "At a charge of +1, it has 1 O at 0.97 Å. At a charge of 0, with one unpaired electron and 79% of the atoms' spin on one Ti, it has 1 O at 0.97 Å. At a charge of −1, it has 2 Ag at 1.86 to 1.89 Å and 1 Ti at 1.97 Å.", "At a charge of 0, HSE06 leaves a force of 1.0 eV/Å, net of any in the perfect cell, on an atom, so that state might gain up to some tenths of an eV by relaxing. With self-interaction taken out, the study in r²SCAN traps an electron 0.63 eV from the conduction-band bottom, at a charge of 0. Methods can differ by half an eV or more on such a carrier, even on one structure."]}, "run_times": {"this_property": ["Our DFT code, r²SCAN single point (30 atoms, 36 k-points): 19 s on 4 vCPUs (Intel Xeon).", "Our DFT code, HSE06 single point with band energies (30 atoms, 36 k-points, bands at 2 k-points): 6.9 min on 16 vCPUs (Intel Xeon).", "Our DFT code, r²SCAN single point with band energies (30 atoms, 60 k-points, bands at 4 k-points): 11 s on 16 vCPUs (Intel Xeon).", "Our DFT code, r²SCAN DFPT Γ-point phonons, permittivity and Born charges with their ground state (30 atoms, 60 k-points, 80-point k-mesh for the field's response in a reduced basis): 2.3 h on 16 vCPUs (AMD EPYC).", "pydefect, finite-size charge corrections, 20 runs: 2 to 4 s each on 4 vCPUs, summing to 46 s.", "Its runs, timed or not, include those on the perfect crystal, and the semilocal search for the defect's structures."]}}